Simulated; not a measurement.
{"formula": "BaRhSn5", "space_group": "P4/mmm", "property": "Bader charges", "method": {"name": "r²SCAN, with Bader's analysis of the density", "program": "our DFT code", "known_error": "In our tests on over 100 crystals, our DFT code's and VASP's mean charges of an element differed by 0.01 e in the median, and by about 0.3 e at most, in perchlorates, where our DFT code's match a calculation with all the electrons."}, "notes": ["Sites are numbered by element in the order of the structure's list, and are given only where an element's atoms differ by 0.05 e or more.", "A Bader charge is not an oxidation state: in a salt it's usually smaller, and in an alloy it also counts how the atoms share the space.", "Our own script averages the atoms' charges, and gives any maximum of the density on a bond between two like atoms of a non-metal or metalloid to those atoms.", "Electrons between the atoms, as in an electride, count as an atom's unless the density has a maximum there.", "The values leave out spin–orbit coupling.", "The remaining notes are on the crystal's structure and ground state.", "r²SCAN puts grey tin, the reference for Sn, about 0.1 eV per atom too far below white tin, the metal (against the real difference in Mehl et al., arXiv:2010.07168). So a metal's formation energy can be about 0.1 eV too high for each Sn atom, as our fit to measured intermetallics also finds, with a wide scatter. That changes its energy above the hull only where elemental Sn is a competing phase."], "values": {"mean_charges_e": {"Ba": 1.11, "Rh": -0.84, "Sn": -0.05}, "charges_of_unlike_sites_e": {"Sn1": -0.31, "Sn2": 0.01}, "mean_basin_volumes_Å3": {"Ba": 24.4, "Rh": 21.3, "Sn": 27.6}}, "structure": {"cell": {"a": 4.795, "c": 7.98}, "sites": [["Ba", "1a", 0, 0, 0], ["Rh", "1b", 0, 0, 0.5], ["Sn", "1c", 0.5, 0.5, 0], ["Sn", "4i", 0, 0.5, 0.3142]], "relaxed_in": "r²SCAN", "starting_structure": "a calculated one from the Alexandria database"}, "ground_state": {"method": "r²SCAN", "program": "our DFT code", "energy_above_hull_meV_per_atom": 114, "magnetic_order": "none"}, "run_times": {"this_property": ["Our DFT code, r²SCAN single point with Bader charges (7 atoms, 512 k-points): 10 s on 4 vCPUs (AMD EPYC)."]}}